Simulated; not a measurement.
{"property": "capture of carriers at a defect's level", "host": "crystalline InGaZnO₄, with Ga and Zn ordered in rows", "formula": "InGaZnO4", "space_group": "P2/m", "defect": "Al on a site of Zn next to an interstitial O", "symbol": "Al_Zn–O_i", "level": "(+1/0)", "method": "Every value is calculated by DFT, and not measured, in our plane-wave PAW DFT code. Each is under its method's name: the screened hybrid HSE06; DD-r²SCAN, which is r²SCAN with a share of 1/ε∞ = 0.247 of unscreened exact exchange; the middle-range hybrid HISS; or plain r²SCAN, whose gap is too narrow. The cell has 168 sites, on r²SCAN's lattice, with one mean-value k-point and smooth cutoffs centred on 510 eV (HSE06 and HISS) and 540 eV (DD-r²SCAN and r²SCAN). Each charge's start came from a search of many sites, shapes and spins in r²SCAN and HSE06, on an earlier build. HSE06 relaxed those starts. To find two states that a downhill path joins, one charge's structure is then given the other charge and relaxed. Each method relaxed both states at those spins, and followed each along the line through the minima, with closed shells kept unpolarised. Lower electronic states were searched for at both minima's structures, and not at the other points. The points take a looser SCF tolerance than the default, which moved a test's energy by under 0.2 meV. Where the carrier leaves its orbital on the defect, the difference of the two curves is extended as a straight line. Levels have Kumagai and Oba's correction (Phys. Rev. B 89, 195205), and count from that method's own band edges. The ions beyond the cell are added, as a second vibration that a point charge displaces, to the relaxation energies, Huang–Rhys factors, light, barriers and cross-sections. Cross-sections follow Alkauskas, Yan and Van de Walle (Phys. Rev. B 90, 075202), on each method's anharmonic curves. All take HSE06's electron–phonon coupling with the bands within 26 meV of the edge, uncorrected for the cell's charge, and a point charge's Sommerfeld factor at HSE06's harmonic mean mass. That analysis is by our own code. There is no spin–orbit coupling, dispersion term, vibrational entropy or narrowing of the gap by vibrations.", "lab_check": {"result": "This kind missed most of the marks that were set before it was compared with measurements. Only its levels passed. The figures are HSE06's, mostly for Si, Ge and GaN, and no gate oxide or silicon nitride was checked.", "levels": "Passed in HSE06 and DD-r²SCAN, and missed in the other two. 55 of 57 were found, and missed by 0.13 eV on average (10% of the gap), and by up to 0.67. DD-r²SCAN's missed by 0.13, HISS's by 0.18 and r²SCAN's by 0.28. Differences within a host missed by 0.14 eV, which is 90% of their mean size, though those over 0.2 eV had the right sign in 93% of pairs. The only three in oxides (Ga₂O₃ and ZnO) were all about 0.4 eV too shallow (34 to 71% of their depth). HSE06's gaps of GaN and AlN are 8% too narrow, and the other hybrids' 5 to 16% too wide. Oxides' gaps may be further off.", "relaxation_energies": "Missed. 20 were too large by 0.17 eV on average (53% of the measured mean), as an offset and not a factor, and the other hybrids' were larger still. In GaN about 0.07 eV of that comes from how the measured ones are defined. Changes within a host were good to 28%, and those over 0.1 eV had the right sign in 96% of pairs. Ten phonon energies were 37% too low, largely as they leave out the ions beyond the cell.", "light": "Missed. All 16 energies were too low, by 0.45 eV on average (17%; DD-r²SCAN's missed by 12% and HISS's by 11%) and by up to 1.3 in ZnO, though changes over 0.2 eV within a host all had the right sign. Ten widths in GaN were within 11% on average, but their order was unreliable.", "cross_sections": "Missed badly. 30 of 44 got a value. The 16 that release under three times their relaxation energy were off by a median factor of 10, and by up to 10⁵. The other 14 were off by a median factor of about 6,000, and by up to 10¹⁰ or more, nearly all too low, as were all 7 at attractive centres.", "barriers": "Missed. The cross-sections' own had a value for only 11, which missed by 0.02 eV on average, or as much as their size. Of the 16 classical barriers on the curves, 8 were under 0.1 eV, and the rest were 0.12 to 2.3 eV. So a high barrier or a small cross-section here doesn't show that the real capture is slow."}, "known_error": "A random sample, of 69 levels of 25 defects, was repeated in HSE06 in a cell about twice as large, at one k-point. In gaps over 2 eV the levels moved by 0.3% of the gap on average, the relaxation energies by 1.5% of their mean and the barriers by 5% of theirs. In narrower gaps those were 1.3%, 7% and 27%, the last mostly in a few cases. Cross-sections typically moved under twofold, but at worst by over 10⁵ (in Ge). By the later, fuller set of those repeats, about one in nine distances between the minima, and one in seven Huang–Rhys factors, moved by 10% or more. Searching 26 crossings in all coordinates changed their barriers by about 20% of their mean, and lowered 5 by over 0.1 eV. In a small cell, VASP's HSE06 repeated 172 sums of the two relaxation energies to 0.3% of their mean in the wider gaps, and to 0.5% in the narrower. In one more it ended in another electronic state, and was 55% higher. A barrier that rests on an extended curve is rough. Searching 61 defects again, with three times the random moves, found a lower state at 7 of their 183 stable charges (4%).", "definitions": "Q is the mass-weighted distance along the straight line from the higher charge's minimum (x = 0) to the lower's (x = 1). A charge's relaxation energy is its energy at the other's structure above its own minimum. Its phonon energy is from the cell's curvature along Q about that minimum, and its Huang–Rhys factor counts the phonons in its relaxation. A barrier on the curves is the least classical energy at which the two states meet, with the carrier at its band's edge. Tunnelling or a crossing off the line can make a real activation energy far lower, and a repulsive centre's field adds to it. Marcus's is (released − λ)²/4λ, for the mean relaxation energy λ, where the two are within twofold. A capture is inverted if it releases more than the final charge's relaxation energy. Light's energies are vertical ones, between the level and that band's edge. They're given where they lie in the gap and both charges keep the carrier on the defect, and don't show that it glows. A width is at half height, for a Gaussian. It takes one vibration along the line for all those in the cell, and so is narrower than they would give wherever soft and stiff ones both take part. A cross-section is for direct capture by many phonons alone, into one final structure, and is the coefficient over √(3kT/m), with the density-of-states mass. It leaves out capture through excited or hydrogen-like states, other vibrations, Auger capture and light, so a real one can be far larger. The carrier is taken to be in its band, though many oxides trap holes by themselves. A host's atom between the sites, with an empty site beside it, has sometimes just swung aside by about 1 Å, with its bonds whole. A small v is a vacancy.", "notes_with_values_in_HSE06_unless_they_name_another_method": ["Some of these results are doubtful; see the notes after them."], "band_gap_eV": {"HSE06": 3.02, "DD-r²SCAN": 4.08, "HISS": 4.04, "r²SCAN": 1.79}, "level_above_valence_band_eV": {"HSE06": 2.02, "DD-r²SCAN": 2.44, "HISS": 2.66, "r²SCAN": 0.79}, "distance_between_the_minima_u½Å": {"HSE06": 4.71, "DD-r²SCAN": 3.95, "HISS": 3.98, "r²SCAN": 5.17}, "longest_move_of_an_atom_Å": {"HSE06": 0.61, "DD-r²SCAN": 0.52, "HISS": 0.53, "r²SCAN": 0.73}, "part_of_each_relaxation_energy_from_ions_beyond_the_cell_eV": 0.26, "states": [{"charge": 1, "net_spin_μB": 0, "structure_in_HSE06": "One Al lies on a 5-fold site of Zn, with 6 O at 1.78 to 2.27 Å. One O lies 0.90 Å from a 4-fold site of O, with 1 O at 1.44 Å, 1 Al at 1.84 Å and 1 Ga at 1.88 Å. Those two atoms are 1.84 Å apart. Of the host's other atoms, these have drawn apart: Ga–O from 1.89 to 2.94 Å.", "relaxation_energy_eV": {"HSE06": 2.65, "DD-r²SCAN": 2.82, "HISS": 3.19, "r²SCAN": 1.59}, "phonon_energy_meV": {"HSE06": 37, "DD-r²SCAN": 56, "HISS": 58, "r²SCAN": 32}, "Huang_Rhys_factor": {"HSE06": 67.0, "DD-r²SCAN": 50.0, "HISS": 54.0, "r²SCAN": 46.0}}, {"charge": 0, "net_spin_μB": 1, "structure_in_HSE06": "One Al lies on a 5-fold site of Zn, with 6 O at 1.80 to 2.28 Å. One O lies between the sites, with 1 Al at 1.80 Å, 1 Ga at 1.82 Å and 1 O at 2.05 Å. One O lies between the sites, with 1 Al at 1.82 Å, 1 Ga at 1.82 Å, 1 O at 2.05 Å and 1 Zn at 2.24 Å. A 4-fold site of O is empty, 2.07 Å from the Al, 1.34 Å from the O and 1.05 Å from the O.", "relaxation_is_a_rough_one_from_an_extended_curve_in": "HSE06, DD-r²SCAN, HISS and r²SCAN", "relaxation_energy_eV": {"HSE06": 3.88, "DD-r²SCAN": 3.88, "HISS": 4.16, "r²SCAN": 3.37}, "phonon_energy_meV": {"HSE06": 35, "DD-r²SCAN": 38, "HISS": 38, "r²SCAN": 31}, "Huang_Rhys_factor": {"HSE06": 110.0, "DD-r²SCAN": 100.0, "HISS": 110.0, "r²SCAN": 110.0}}], "electron_capture": {"reaction": "Al_Zn–O_i(+1) + e⁻ → Al_Zn–O_i(0)", "centre": "attractive", "energy_released_eV": {"HSE06": 1.0, "DD-r²SCAN": 1.64, "HISS": 1.38, "r²SCAN": 1.0}, "barrier_rests_on_an_extended_curve_in": "HSE06, DD-r²SCAN, HISS and r²SCAN", "Marcus's_barrier_eV": {"HSE06": 0.39, "DD-r²SCAN": 0.22, "HISS": 0.36}, "no_cross_section": "No usable electron–phonon coupling was obtained."}, "hole_capture": {"reaction": "Al_Zn–O_i(0) + h⁺ → Al_Zn–O_i(+1)", "centre": "neutral", "energy_released_eV": {"HSE06": 2.02, "DD-r²SCAN": 2.44, "HISS": 2.66, "r²SCAN": 0.79}, "barrier_on_the_curves_eV": {"HSE06": 0.09, "DD-r²SCAN": 0.03, "HISS": 0.05}, "Marcus's_barrier_eV": {"HSE06": 0.12, "DD-r²SCAN": 0.06, "HISS": 0.07}, "no_cross_section": "No usable electron–phonon coupling was obtained."}, "agreement_between_methods": {"the_level_lies": {"in the gap's upper half": "HSE06, DD-r²SCAN and HISS", "in the gap's lower half": "r²SCAN"}, "the_lower_barrier_on_the_curves_is": {"the hole's": "HSE06, DD-r²SCAN, HISS and r²SCAN"}, "the_electron's_capture_is": {"not inverted": "HSE06, DD-r²SCAN, HISS and r²SCAN"}, "the_hole's_capture_is": {"not inverted": "HSE06, DD-r²SCAN, HISS and r²SCAN"}, "range_of_λ_among_the_hybrids_as_percent_of_its_mean": 12}, "atoms_in_HSE06": {"orbital_that_takes_the_carrier": "By Löwdin's projections at x = 0.5 and one k-point, which can make like atoms differ, it has 43% on O2 (mostly p) and 42% on O1 (mostly p), and 2% on the half of the atoms that is furthest from the defect.", "bonds_and_near_distances_that_change_most_Å_from_+1_to_0": ["O2–O1 1.439 → 2.052", "Zn1–O1 2.758 → 2.243", "Zn1–O2 2.294 → 2.615", "Ga1–O8 2.149 → 2.328", "Al1–O2 1.924 → 1.795", "Ga2–O2 1.910 → 1.815"], "columns": "atom | place at x = 0, in Å from the defect's middle | move to x = 1, in Å | moments at x = 0 and 1, in μB | Bader charges likewise", "nearest_atoms": ["Al1 | 0.91 0.11 -0.03 | -0.08 -0.06 0.05 | 0.00 0.01 | 2.59 2.59", "O1 | -0.91 -0.11 0.03 | -0.02 0.17 0.43 | 0.00 0.40 | -0.80 -1.19", "O2 | -0.27 -1.32 0.46 | 0.49 -0.30 -0.21 | 0.00 0.49 | -0.79 -1.12", "O3 | 0.93 1.88 0.22 | 0.02 -0.01 0.04 | 0.00 0.00 | -1.48 -1.46", "O4 | 2.44 -0.78 0.25 | 0.06 0.08 0.01 | 0.00 0.01 | -1.48 -1.46", "O5 | 0.81 0.00 -1.87 | -0.06 0.04 0.01 | 0.00 0.00 | -1.44 -1.42", "Ga1 | -2.78 0.15 0.03 | 0.09 0.02 -0.01 | 0.00 0.01 | 2.00 1.98", "O6 | 0.88 0.11 2.24 | 0.05 -0.01 0.06 | 0.00 0.00 | -1.37 -1.37", "O7 | -2.64 0.02 -1.89 | 0.07 -0.01 0.01 | 0.00 0.00 | -1.33 -1.34", "O8 | -2.57 -0.06 2.16 | -0.10 0.06 0.18 | 0.00 0.00 | -1.33 -1.34", "O9 | -2.67 1.98 0.28 | -0.04 0.04 0.01 | 0.00 0.02 | -1.33 -1.33", "Zn1 | -0.86 -0.98 2.65 | -0.02 0.10 -0.15 | 0.00 0.00 | 1.36 1.38", "Ga2 | -0.88 -3.09 0.04 | 0.05 0.00 0.01 | 0.00 0.01 | 1.99 1.99"]}, "curves_in_HSE06": {"columns": "x | Q in u½Å | the cell's energy in eV above its own minimum, of Al_Zn–O_i(+1) | of Al_Zn–O_i(0). Brackets mark a point that the curve leaves out, as one charge's electrons are changing their state there or before it, and a dash one that wasn't obtained.", "points": ["-0.97 | -4.57 | 2.555 | (4.113)", "-0.65 | -3.05 | 1.334 | (2.906)", "-0.40 | -1.89 | 0.574 | (2.155)", "-0.19 | -0.92 | 0.142 | (1.730)", "0.00 | 0.00 | 0.000 | (1.590)", "0.17 | 0.79 | 0.105 | (1.690)", "0.33 | 1.57 | 0.402 | (1.679)", "0.50 | 2.36 | 0.848 | 0.950", "0.67 | 3.14 | 1.378 | 0.401", "0.83 | 3.93 | 1.916 | 0.095", "1.00 | 4.71 | 2.385 | 0.000", "1.20 | 5.65 | 2.821 | 0.121", "1.45 | 6.83 | (3.286) | 0.577", "1.71 | 8.08 | (3.961) | 1.412", "1.96 | 9.26 | – | 2.750"]}, "host_crystal": {"primitive_cell_Å": ["6.6346 0.0248 0.0275", "-1.6479 2.8543 0.0000", "1.6985 0.9806 8.6074"], "supercell_matrix": [[-2, -3, 1], [0, 3, -1], [-1, -3, -1]], "nearest_image_Å": 13.2, "means_over_directions_in_r²SCAN": {"optical_permittivity": 4.05, "static_permittivity": 11.9, "mean_longitudinal_optical_phonon_meV": 70}, "masses_of_one_band_and_valley_in_HSE06": {"electron": {"density_of_states": 0.25, "harmonic_mean": 0.25}, "hole": {"density_of_states": 2.1, "harmonic_mean": 1.7}}}, "notes_on_the_results": {"notes_with_values_in_HSE06_unless_they_name_another_method": ["This Al_Zn–O_i(+1) lies 0.12 eV above the lowest that was found at that charge, and so is metastable. The level between the two charges' lowest states is at 2.14 eV from the valence band's edge.", "At the other charge's structure Al_Zn–O_i(+1) has a lower electronic state than the one whose values are given: by 0.21 eV in HSE06 (net spin 2 μB), 0.40 eV in DD-r²SCAN (net spin 0 μB), 0.47 eV in HISS (net spin 0 μB) and 0.31 eV in r²SCAN (net spin 2 μB).", "Al_Zn–O_i(0) is never the lowest charge (a negative U), by at least 0.16 eV: +1 and -1 are equal at 1.98 eV from the valence band's edge.", "In HSE06 and r²SCAN an atom moves by over 0.6 Å, so one straight vibration describes the change only roughly.", "In DD-r²SCAN and HISS an atom ended over 0.25 Å from its start, so the values are for another structure than HSE06's."]}, "run_times": ["HSE06 relaxation and search for lower electronic states in our DFT code, 4 runs (169 atoms): 22 to 32 s each on one H100.", "HSE06 in our DFT code: both charges' relaxations, the points of both curves, and the searches for lower electronic states (169 atoms): 282 s on one H100.", "HSE06 relaxation of the perfect supercell, and band edges in the primitive cell, in our DFT code (168 atoms): 20 s on one H200.", "DD-r²SCAN in our DFT code: both charges' relaxations, the points of both curves, and the searches for lower electronic states (169 atoms): 409 s on one H100.", "DD-r²SCAN relaxation of the perfect supercell, and band edges in the primitive cell, in our DFT code (168 atoms): 27 s on one H200.", "HISS in our DFT code: both charges' relaxations, the points of both curves, and the searches for lower electronic states (169 atoms): 406 s on one H100.", "HISS relaxation of the perfect supercell, and band edges in the primitive cell, in our DFT code (168 atoms): 41 s on one H200.", "r²SCAN in our DFT code: both charges' relaxations, the points of both curves, and the searches for lower electronic states (169 atoms): 1,718 s on 32 vCPUs (AMD EPYC 9755).", "r²SCAN relaxation of the perfect supercell, and band edges in the primitive cell, in our DFT code (168 atoms): 18 s on 32 vCPUs (AMD EPYC)."]}